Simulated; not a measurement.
{"formula": "SrAuAl2", "space_group": "Cmcm", "property": "optical response and colour of a metal", "method": {"name": "r²SCAN", "program": "dft", "known_error": "In our tests on 21 metals, its reflectance near 633 nm missed the measured one by 4 percentage points in the median, but by 19 to 28 in copper, TiN and AuAl₂, and in an earlier test by 38 in VN."}, "notes": ["The spectrum is that of independent particles, without local fields or spin–orbit coupling. The free electrons' damping isn't calculated, but taken as 0.1 eV. The transitions between bands are smeared by 0.1 eV, and their lifetimes, which would smooth peaks and dips, are left out.", "A reflectance is a flat surface's at normal incidence, and the colour is that of its mirror reflection in daylight. They and ε are means over polarisations. The film is free-standing and has that mean ε, and the sunlight is AM1.5G. The sphere is far smaller than the wavelength, and a value for a range is a mean over photon energy. The dip is the lowest clear local minimum from 390 to 750 nm, and its place is only rough.", "r²SCAN puts the filled d bands of Au too high, so any transitions from them begin too low, in a true metal by some tenths of an eV.", "The lowest plasmon is taken as the first energy at which ε₁ rises through zero with an ε₂ under 2, or under 5 if that zero is sharp. The strongest peak of energy loss can lie far higher. Over 8 eV ε₁ often grazes zero, so the plasmon can be many eV wide, and another zero could have counted. Its energy hasn't been tested against measurement."], "structure": {"cell": {"a": 4.286, "b": 11.657, "c": 7.36}, "sites": [["Sr", "4c", 0, 0.0523, 0.25], ["Au", "4c", 0, 0.7776, 0.25], ["Al", "8f", 0, 0.3294, 0.0605]], "relaxed_in": "r²SCAN", "starting_structure": "a calculated one from the Alexandria database"}, "values": {"unscreened_plasma_energy_of_free_electrons_eV": 4.29, "least_unscreened_plasma_energy_over_polarisations_eV": 3.76, "polarisation_of_plasmon_and_onset": "along a", "lowest_plasmon_eV": 10.98, "interband_onset_eV": null, "reflectance_percent": {"450 nm": 50, "550 nm": 47, "633 nm": 48, "650 nm": 49}, "permittivity_at_633_nm": {"ε1": -0.65, "ε2": 13}, "dip_in_reflectance": {"wavelength_nm": 580, "reflectance_percent": 47}, "interband_ε2": {"0.5 eV": 54, "0.75 eV": 29, "1 eV": 22, "1.25 eV": 21, "1.5 eV": 18, "2 eV": 13, "3 eV": 12, "5 eV": 4.6}, "plasmonic_quality_−ε1/ε2_at_633_nm": 0.05, "colour_CIELAB": {"L*": 75, "a*": 0, "b*": -2, "C*": 2}, "sunlight_absorbed_by_an_opaque_piece_percent": 44, "daylight_through_a_10_nm_film_percent": 31, "width_of_hyperbolic_range_eV": 0.0, "absorption_of_a_small_sphere_in_water_um2_per_um3": {"400 to 700 nm": 19, "700 to 1350 nm": 7.2}, "mean_interband_ε2_from_800_to_2500_nm": 26}, "ground_state": {"method": "r²SCAN", "program": "dft", "energy_above_hull_meV_per_atom": 16, "magnetic_order": "none"}, "notes_on_the_results": {"notes": ["The free electrons' plasma energy is 4.29 eV (4.9 along a, 3.8 along b and 4.2 along c). The plasmon is given for light polarised along a, where the crystal conducts best. That polarisation's ε₁ first rises through zero at 1.94 eV, but with an ε₂ of 12 that is too damped to count as a plasmon. The lowest zero that is sharp, or has little loss, is the plasmon at 10.98 eV.", "For light polarised along a, the ε₂ of the transitions between bands is already over 1 at 0.3 eV, the lowest energy that is looked at, so no onset is given. A clear window, in which it stays under 1 just above the plasmon, is looked for only where the plasmon lies under 5 eV.", "At 633 nm, by axis, ε is 0.15 + 12i along a, −2.9 + 16i along b and 0.79 + 12i along c. Depending on the polarisation, it reflects 45% along a, 54% along b and 44% along c, a contrast of 9 points by the unrounded values.", "The absorption of a small sphere of it in water has no strong, clear peak between 0.5 and 5 eV, but rises to 116 μm² per μm³ by 5 eV. The sphere's plasmon needs ε₁ near −3.5 and a small ε₂.", "From 1.92 eV to 2.78 eV, ε₁ is negative for one polarisation and positive for another, and that is the widest of several such stretches. But to count as hyperbolic it has to be larger in size than ε₂ in both, and no such range is 0.05 eV wide. Within that stretch it comes nearest at 2.32 eV, where ε is 3.8 + 13i along a, −3.9 + 12i along b and 3.0 + 18i along c."]}, "run_times": {"this_property": ["r²SCAN single point with independent-particle optics (8 atoms, 320 k-points, 80-point k-mesh for the optics, 98 bands, k·p interpolation between the k-points): 67 s on 4 vCPUs (AMD EPYC)."]}}